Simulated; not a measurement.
{"formula": "LiSrGdSe3", "space_group": "C2/m", "property": "Bader charges", "method": {"name": "r²SCAN+rVV10, with Bader's analysis of the density", "program": "our DFT code", "known_error": "In our tests on over 100 crystals, our DFT code's and VASP's mean charges of an element differed by 0.01 e in the median, and by about 0.3 e at most, in perchlorates, where our DFT code's match a calculation with all the electrons."}, "notes": ["Sites are numbered by element in the order of the structure's list, and are given only where an element's atoms differ by 0.05 e or more.", "A Bader charge is not an oxidation state: in a salt it's usually smaller, and in an alloy it also counts how the atoms share the space.", "Our own script averages the atoms' charges, and gives any maximum of the density on a bond between two like atoms of a non-metal or metalloid to those atoms.", "The remaining notes are on the crystal's structure and ground state.", "The gap in r²SCAN+rVV10 is typically 20 to 30% too narrow, by our tests.", "r²SCAN+rVV10 can choose the wrong magnetic order, or give one to a crystal that really has none."], "structure": {"cell": {"a": 17.749, "b": 4.133, "c": 8.638, "beta": 104.27}, "sites": [["Li", "4i", 0.0022, 0, 0.7005], ["Sr", "4i", 0.3667, 0, 0.9344], ["Gd", "4i", 0.3339, 0, 0.4105], ["Se", "2a", 0, 0, 0], ["Se", "2d", 0, 0.5, 0.5], ["Se", "4i", 0.1666, 0, 0.3559], ["Se", "4i", 0.1762, 0, 0.8209]], "relaxed_in": "r²SCAN+rVV10", "starting_structure": "a calculated one from the Open Quantum Materials Database"}, "values": {"mean_charges_e": {"Li": 0.9, "Sr": 1.52, "Gd": 1.85, "Se": -1.42}, "charges_of_unlike_sites_e": {"Se1": -1.53, "Se2": -1.51, "Se3": -1.37, "Se4": -1.38}, "mean_basin_volumes_Å3": {"Li": 4.0, "Sr": 19.5, "Gd": 17.2, "Se": 37.6}}, "ground_state": {"method": "r²SCAN+rVV10", "program": "our DFT code", "energy_above_hull_meV_per_atom": 10, "magnetic_order": "antiferromagnetic"}, "run_times": {"this_property": ["Our DFT code, r²SCAN+rVV10 single point with Bader charges (12 atoms, 135 k-points, spin-polarised): 2.0 min on 16 vCPUs (Intel Xeon)."]}}